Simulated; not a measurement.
{"formula": "MnNi8Al2", "space_group": "C2/m", "property": "Bader charges", "method": {"name": "r²SCAN, with Bader's analysis of the density", "program": "our DFT code", "known_error": "In our tests on over 100 crystals, our DFT code's and VASP's mean charges of an element differed by 0.01 e in the median, and by about 0.3 e at most, in perchlorates, where our DFT code's match a calculation with all the electrons."}, "notes": ["Sites are numbered by element in the order of the structure's list, and are given only where an element's atoms differ by 0.05 e or more.", "A Bader charge is not an oxidation state: in a salt it's usually smaller, and in an alloy it also counts how the atoms share the space.", "Our own script averages the atoms' charges, and gives any maximum of the density on a bond between two like atoms of a non-metal or metalloid to those atoms.", "Electrons between the atoms, as in an electride, count as an atom's unless the density has a maximum there.", "The remaining notes are on the crystal's structure and ground state.", "r²SCAN can give a metal moments that are too large, or that the real one lacks, and can choose the wrong order."], "values": {"mean_charges_e": {"Mn": 0.69, "Ni": -0.58, "Al": 1.96}, "charges_of_unlike_sites_e": {"Ni1": -0.64, "Ni2": -0.65, "Ni3": -0.7, "Ni4": -0.31}, "mean_basin_volumes_Å3": {"Mn": 10.2, "Ni": 12.8, "Al": 5.3}}, "structure": {"cell": {"a": 12.62, "b": 3.602, "c": 5.665, "beta": 107.13}, "sites": [["Mn", "2a", 0, 0, 0], ["Ni", "4i", 0.0926, 0, 0.4593], ["Ni", "4i", 0.1792, 0, 0.9105], ["Ni", "4i", 0.361, 0, 0.8118], ["Ni", "4i", 0.4582, 0, 0.2794], ["Al", "4i", 0.2758, 0, 0.3455]], "relaxed_in": "r²SCAN", "starting_structure": "a calculated one from the Alexandria database"}, "ground_state": {"method": "r²SCAN", "program": "our DFT code", "energy_above_hull_meV_per_atom": 78, "magnetic_order": "ferromagnetic"}, "run_times": {"this_property": ["Our DFT code, r²SCAN single point with Bader charges (11 atoms, 800 k-points, spin-polarised): 91 s on 16 vCPUs (Intel Xeon)."]}}